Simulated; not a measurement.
{"formula": "YMgRh2", "space_group": "P4/mmm", "property": "plasma frequency and Fermi velocity", "method": {"name": "r²SCAN", "program": "The DFT code and BoltzTraP2 26.3.1", "known_error": "In our tests on 28 metals, its plasma frequencies missed the measured ones by 13% in the median and were mostly too high, most of all in the magnets Fe and FeSn, at 1.7 and 2.6 times the measured."}, "notes": ["BoltzTraP2 interpolated the bands from 273 irreducible k-points. The sums over the Fermi surface are at 300 K, without spin–orbit coupling. The plasma frequency is Drude's, unscreened. All electrons are taken to have one mean free path λ, which isn't calculated. Correlations that make electrons heavier are left out."], "structure": {"cell": {"a": 4.543, "c": 3.36}, "sites": [["Y", "1a", 0, 0, 0], ["Mg", "1c", 0.5, 0.5, 0], ["Rh", "2e", 0, 0.5, 0.5]], "relaxed_in": "r²SCAN", "starting_structure": "a calculated one from the Alexandria database"}, "values": {"plasma_frequency_eV": 5.11, "rms_fermi_velocity_1e5_m_per_s": 7.12, "resistivity_times_mean_free_path_1e-16_ohm_m2": 14.0, "lowest_plasma_frequency_eV": 4.54, "highest_plasma_frequency_eV": 5.38, "resistivity_times_mean_free_path_along_best_axis_1e-16_ohm_m2": 13.2, "resistivity_times_mean_free_path_along_worst_axis_1e-16_ohm_m2": 15.9}, "ground_state": {"method": "r²SCAN", "program": "dft", "energy_above_hull_meV_per_atom": 0, "magnetic_order": "none"}, "notes_on_the_results": {"notes": ["The plasma frequency is 5.38 eV in the ab plane and 4.54 along c, with a root mean square of 5.11. On their own k-mesh, these sums have 0.34 states per eV and atom at the Fermi level.", "The resistivity times λ is 13.2 × 10⁻¹⁶ Ω m² in the ab plane and 15.9 along c, with a harmonic mean of 14.0."]}, "run_times": {"this_property": ["r²SCAN single point with band energies, 2 runs (4 atoms, 576 k-points): 12 s (bands at 112 k-points) and 12 s (bands at 273 k-points) on 4 vCPUs (Intel Xeon).", "BoltzTraP2, band interpolation and Boltzmann transport, 2 runs (4 atoms, 4 bands): 12 s (112 irreducible k-points) and 12 s (273 irreducible k-points) on 4 vCPUs (AMD EPYC).", "r²SCAN single point with band energies (4 atoms, 576 k-points, bands at 320 k-points): 11 s on 4 vCPUs (AMD EPYC).", "Together these used 3.9 vCPU-minutes."]}}